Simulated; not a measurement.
{"formula": "HgIn2PaI6", "space_group": "R3", "property": "orbital make-up of the electronic states", "method": {"name": "r²SCAN+rVV10, with Löwdin's projections of the states", "program": "our DFT code", "known_error": "In our tests on 61 crystals, our DFT code and VASP agreed within 0.05 eV on a centre and 1 point on a share nine times in ten, but another choice of orbitals often changes a share by 10 to 60% of itself, and typically moves a centre by 0.1 eV, or by 0.3 for an early metal's d and 0.7 for a metal's p."}, "notes": ["Our DFT code projects the states on free atoms' orbitals, made orthogonal by Löwdin's method, and our own script averages over energy, so counts and shares are approximate.", "A shell's centre is the mean energy of the middle 80% of its filled states, over all its element's atoms, and its marks are the means around their 10% and 90% points. Its count includes its share of the bonds, so a formally empty shell has one too.", "Energies are from the valence-band top, and states are counted down to −12 eV, or −17 for Hg 5d, In 5s, In 5p, Pa 6d and I 5p. A shell may have gaps between its marks, so its centre is a mean and needn't be a level. Weight in a distant band can pull a mark far out, and the centre too.", "In reality the 5f states of Pa are much changed by spin–orbit coupling and by correlation, which are left out, so their figures are only a rough guide.", "The shares of the highest filled and the lowest empty state are means over any states that are degenerate with them. Those within 0.3 eV can differ, since a flatter band nearby can outweigh that state.", "The rest of the states lies in shells that aren't named, such as most elements' outer s, or in no orbital, as between the atoms. Most metals' empty p shells aren't projected on, so their neighbours' counts and shares take in part of that weight.", "The d shell of Pa is wide enough to take in part of the neighbours' states, so its weight in the filled states can be too high.", "These states are calculated without spin–orbit coupling, which would split Hg 5d, I 5p and In 5p.", "The remaining notes are on the crystal's structure and ground state.", "Few compounds of Pa have been made, so a missing competing phase is likelier than usual.", "A partly filled 5f shell has several states in r²SCAN, and a calculation can end in one that is up to 0.1 eV per atom above the lowest, with another gap and another ranking of the magnetic orders.", "r²SCAN puts the filled 5f levels of protactinium too high and the empty ones too low, so the real gap may be much wider than r²SCAN's, as it was by 1.5 to 2 eV in our tests of three dioxides.", "With spin–orbit coupling a gap in r²SCAN+rVV10 is usually too narrow, so it needn't be nearer the real one than the gap without.", "r²SCAN+rVV10 can choose the wrong magnetic order, or give one to a crystal that really has none."], "caution": "The crystal's structure or ground state is in some doubt; see the notes after the results.", "structure": {"cell": {"a": 8.22, "c": 23.774}, "sites": [["Hg", "3a", 0, 0, 0], ["In", "3a", 0, 0, 0.1405], ["In", "3a", 0, 0, 0.6695], ["Pa", "3a", 0, 0, 0.4989], ["I", "9b", 0.0508, 0.3208, 0.4248], ["I", "9b", 0.0535, 0.7159, 0.2373]], "relaxed_in": "r²SCAN+rVV10", "starting_structure": "a calculated one from the Alexandria database"}, "values": {"filled_shells": {"Hg 5d": {"electrons_per_atom": 10.0, "centre_eV": -5.46, "lower_mark_eV": -5.6, "upper_mark_eV": -5.3}, "In 5s": {"electrons_per_atom": 1.9, "centre_eV": -3.31, "lower_mark_eV": -5.4, "upper_mark_eV": -0.8}, "In 5p": {"electrons_per_atom": 1.0, "centre_eV": null, "lower_mark_eV": null, "upper_mark_eV": -2.1}, "Pa 6d": {"electrons_per_atom": 2.4, "centre_eV": null, "lower_mark_eV": null, "upper_mark_eV": -2.1}, "Pa 5f": {"electrons_per_atom": 1.8, "centre_eV": -0.87, "lower_mark_eV": -2.6, "upper_mark_eV": 0.0}, "I 5p": {"electrons_per_atom": 5.2, "centre_eV": -2.7, "lower_mark_eV": -4.1, "upper_mark_eV": -1.6}}, "shares_within_0.3_eV_of_the_valence_band_top_percent": {"Pa 5f": 99, "In 5s": 1}, "shares_within_0.3_eV_of_the_conduction_band_bottom_percent": {"Pa 5f": 84, "I 5p": 11, "In 5p": 2, "the rest": 2}, "shares_of_the_highest_filled_state_percent": {"Pa 5f": 99}, "shares_of_the_lowest_empty_state_percent": {"Pa 5f": 83, "I 5p": 9, "In 5p": 5, "Pa 6d": 1, "the rest": 3}, "other_spins_edge_below_the_valence_band_top_eV": 0.3, "other_spins_edge_above_the_conduction_band_bottom_eV": 0.53, "top_and_bottom_have_opposite_spins": false}, "ground_state": {"method": "r²SCAN+rVV10", "program": "our DFT code", "energy_above_hull_meV_per_atom": 91, "magnetic_order": "ferromagnetic", "kind_of_order_is_decided_in_this_method": false}, "notes_on_the_results": {"notes": ["Part of In 5p lies far down, among the s bands, which pull its lower mark down to −12.8 eV, and can pull its centre too, which comes out at −4.41 eV, so neither is given as a value.", "Part of Pa 6d lies far down, among the s bands, which pull its lower mark down to −12.9 eV, and can pull its centre too, which comes out at −4.38 eV, so neither is given as a value.", "The remaining notes are on the crystal's structure and ground state.", "The ground state's moments on protactinium are the spins alone, without the orbital moments that spin–orbit coupling brings. The real moments on protactinium, and their order, may be quite different, or they may vanish.", "The magnetic order is undecided, since the lowest states are too close to rank with confidence. The spins lie 8.2 Å or more apart and hardly couple, so they would be paramagnetic at all but the lowest temperatures."]}, "run_times": {"this_property": ["Our DFT code, r²SCAN+rVV10 single point with density of states (10 atoms, 4×4×4 k-mesh, 8×8×8 k-mesh for the density of states, spin-polarised): 5.6 min on 16 vCPUs (Intel Xeon)."]}}